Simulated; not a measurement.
{"formula": "GdPdSb", "space_group": "P6_3mc", "property": "surface energy and work function", "of": {"face": "(1 0 -1 2)", "terminations": ["half a plane of Pd, with Sb at 0.55 Å beneath it as cut", "half a plane of Pd, with Sb at 1.27 Å beneath it as cut"]}, "method": {"name": "r²SCAN on a slab", "program": "dft", "known_error": "In our r²SCAN tests on four faces of Fe and Ni, work functions were 0.25 to 1.0 eV too low, and Fe's mean surface energy matched measurement; other magnets' are untested."}, "notes": ["The slab was started in the crystal's magnetic order, and no other was tried at the face.", "The surface stress is rough: in our test on one face of a metal, it went from 0.8 to 1.9 N/m with the mesh and the thickness.", "The moments are sizes, for each element's outermost atoms, however deep those lie. Each is within a sphere whose radius is about 0.4 of its atom's shortest bond, so a change in that bond at the face changes the value by that alone.", "The cut leaves half of one plane on each side, and a face that ends in a whole plane can have very different values.", "The cut breaks 13.9 Gd–Pd (2.95 to 3.62 Å), 11.9 Gd–Sb (3.15 to 3.35 Å), 8.0 Pd–Sb (2.76 to 3.00 Å) and 4.0 Gd–Gd (3.76 Å) bonds per nm², for the two new faces together.", "The slab's two sides differ, so its energy and stress are their means, and any pair of numbers is in the order of the terminations.", "The slab is bare and stoichiometric. A learned potential (PET-OMat, with Tb for Gd) chose its cut and starting positions, from which r²SCAN relaxed it, with its middle held. A reconstruction may have been missed, and no other thickness was tried.", "The values leave out spin–orbit coupling.", "The remaining notes are on the crystal's structure and ground state.", "A real form can lie above another if it is made at high pressure or temperature. DFT can also misrank two forms, as r²SCAN puts rutile above anatase, and hcp Co above bcc.", "r²SCAN can choose the wrong magnetic order in a metal."], "caution": "The crystal's structure or ground state is in some doubt; see the notes after the results.", "values": {"mean_surface_energy_J_per_m2": 1.04, "work_function_eV": [3.39, 3.96], "mean_tensile_surface_stress_averaged_over_directions_N_per_m": 0.8, "outer_atoms_move_out_from_slab_middle_A": [{"Pd": -0.67}, {"Pd": -0.52}], "moment_within_spheres_of_topmost_atoms_μB": [{"Gd": 7.07}, {"Gd": 7.05}], "their_moment_within_spheres_in_the_crystal_μB": [{"Gd": 7.07}, {"Gd": 7.07}]}, "structure": {"cell": {"a": 4.595, "c": 7.511}, "sites": [["Gd", "2a", 0, 0, 0], ["Pd", "2b", "1/3", "2/3", 0.1719], ["Sb", "2b", "1/3", "2/3", 0.7732]], "relaxed_in": "r²SCAN", "starting_structure": "a calculated one from the Materials Project", "slab": {"atoms": 48, "thickness_A": 10.9, "surface_cell": {"a": 9.19, "b": 10.94, "gamma": 90.0}}}, "ground_state": {"method": "r²SCAN", "program": "dft", "energy_above_hull_meV_per_atom": 43, "magnetic_order": "antiferromagnetic", "kind_of_order_is_decided_in_this_method": false}, "notes_on_the_results": {"notes": ["Another cut of this face gives 1.03 J/m², as the mean of its two sides.", "The remaining notes are on the crystal's structure and ground state.", "The crystal lies 43 meV per atom above another structure of this formula, one built by analogy with a form of YPdSb, in space group F-43m.", "The magnetic order is undecided, since the lowest states are too close to rank with confidence."]}, "run_times": {"this_property": ["The learned potential PET-OMat, first guess at the structure, which DFT may not use (12 atoms): 7 s on 4 vCPUs (Intel Xeon).", "The learned potential PET-OMat, screening and relaxations of candidate slabs, 3 runs (at most 96 atoms): from 55 s (1 face) to 2.9 min (12 faces) on 16 vCPUs, summing to 5.0 min.", "r²SCAN relaxation in a fixed cell, 5 runs (spin-polarised, cell with vacuum): from 2.9 min (24 atoms, 40 k-points, 5 steps) to 20 min (48 atoms, 16 k-points, 8 steps) on 16 vCPUs (Intel Xeon), summing to 34 min.", "r²SCAN single point, 9 runs (spin-polarised): from 71 s (12 atoms, 756 k-points) to 8.2 min (48 atoms, 30 k-points, cell with vacuum) on 16 vCPUs (Intel Xeon), summing to 34 min.", "Together these used 20 vCPU-hours.", "These runs were for 5 cuts of its faces together."]}}